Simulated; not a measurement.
{"formula": "Ca2ScGaS5", "space_group": "Cmc2_1", "property": "Seebeck coefficient against doping and temperature", "of": {"carriers": "electrons"}, "method": {"name": "Boltzmann equation at a constant relaxation time, on r²SCAN's bands with spin–orbit coupling", "program": "The DFT code and BoltzTraP2 26.3.1", "known_error": "In our only tests with gaps over 1 eV in r²SCAN, on three oxides and TiCoSb, whose gaps reach 2.2 eV, it fell short of all 14 measured coefficients, typically by a third. Our checks add no k-points between the lines that a note describes, so a value can occasionally be off by several times what they show, above all where many bands cross near an edge, as in a supercell."}, "notes": ["Each mass is that of one parabolic band with as many electrons and the same conductivity or Seebeck coefficient.", "While one sign of carrier conducts, the coefficient depends on how the relaxation time changes with energy, and not on its length. The second set of values has scattering in proportion to the density of states, which in doped crystals missed measurements by more, nearly always falling short, and sometimes had the wrong sign.", "The highest power factor is sought among the dopings of 10¹⁷ to 10²¹ per cm³ that give the coefficient the carriers' own sign, and leave the Fermi level within 0.5 eV of the gap.", "Doping only moves the Fermi level in the static crystal's bands, which is crude at 10²¹ per cm³. Phonon drag and polarons are left out, and whether the crystal can be so doped or so heated isn't calculated.", "The remaining notes are on the crystal's structure and ground state.", "The gap in r²SCAN is typically 20 to 30% too narrow, by our tests."], "caution": "Some of these results are doubtful; see the notes after them.", "values": {"net_doping_per_cm3": [1e+18, 1e+19, 1e+20, 1e+21], "seebeck_coefficient_microvolt_per_K": {"300 K": [-463, -270, -109, -20], "600 K": [-558, -362, -176, -42], "900 K": [-609, -412, -219, -66]}, "seebeck_coefficient_with_scattering_by_density_of_states_microvolt_per_K": {"300 K": [-407, -215, -64, 4], "600 K": [-502, -306, -130, -3], "900 K": [-557, -360, -172, -17]}, "seebeck_coefficient_by_axis_microvolt_per_K": {"a": {"300 K": [-467, -274, -114, -23], "600 K": [-566, -369, -183, -51], "900 K": [-618, -420, -228, -77]}, "b": {"300 K": [-439, -244, -65, 3], "600 K": [-503, -305, -109, 1], "900 K": [-539, -340, -143, -11]}, "c": {"300 K": [-462, -269, -108, null], "600 K": [-556, -359, -173, null], "900 K": [-602, -404, -210, null]}}, "conductivity_over_relaxation_time_1e18_per_ohm_m_s": {"300 K": [0.044, 0.43, 4.0, 26], "600 K": [0.039, 0.39, 3.7, 25], "900 K": [0.035, 0.35, 3.4, 24]}, "conductivity_over_relaxation_time_by_axis_1e18_per_ohm_m_s": {"a": {"300 K": [0.079, 0.78, 7.5, 56], "600 K": [0.074, 0.73, 7.1, 55], "900 K": [0.069, 0.69, 6.7, 54]}, "b": {"300 K": [0.011, 0.11, 0.79, 0.7], "600 K": [0.0074, 0.072, 0.55, 0.79], "900 K": [0.005, 0.049, 0.39, 0.84]}, "c": {"300 K": [0.042, 0.41, 3.8, null], "600 K": [0.037, 0.37, 3.4, null], "900 K": [0.033, 0.32, 3.1, null]}}, "fermi_level_above_the_conduction_band_bottom_eV": {"300 K": [-0.07, -0.01, 0.09, 0.38], "600 K": [-0.21, -0.08, 0.06, 0.37], "900 K": [-0.36, -0.18, 0.02, 0.35]}, "conductivity_mass_in_electron_masses": {"300 K": [0.64, 0.65, 0.7, 1.1], "600 K": [0.72, 0.72, 0.76, 1.1], "900 K": [0.79, 0.8, 0.83, 1.2]}, "seebeck_mass_in_electron_masses": {"300 K": [0.79, 0.8, 0.86, 0.67], "600 K": [0.83, 0.83, 0.84, 0.71], "900 K": [0.82, 0.82, 0.81, 0.75]}, "highest_power_factor_over_relaxation_time_1e10_W_per_m_K2_s": {"300 K": 4.8, "600 K": 12, "900 K": 18}, "doping_at_that_power_factor_per_cm3": {"300 K": 8e+19, "600 K": 1e+20, "900 K": 2e+20}, "seebeck_coefficient_at_that_power_factor_microvolt_per_K": {"300 K": -122, "600 K": -154, "900 K": -163}, "gap_of_these_bands_eV": 2.11}, "structure": {"cell": {"a": 3.762, "b": 16.899, "c": 11.946}, "sites": [["Ca", "4a", 0, 0.1141, 0], ["Ca", "4a", 0, 0.1299, 0.3563], ["Sc", "4a", 0, 0.2108, 0.6486], ["Ga", "4a", 0, 0.4425, 0.2409], ["S", "4a", 0, 0.0482, 0.6309], ["S", "4a", 0, 0.289, 0.0045], ["S", "4a", 0, 0.3119, 0.3007], ["S", "4a", 0, 0.3567, 0.6725], ["S", "4a", 0, 0.497, 0.9045]], "relaxed_in": "r²SCAN", "starting_structure": "a calculated one from the Alexandria database"}, "ground_state": {"method": "r²SCAN", "program": "dft", "energy_above_hull_meV_per_atom": 31, "magnetic_order": "none"}, "notes_on_the_results": {"notes": ["The bands have a gap of 2.11 eV, against a gap of 2.12 eV without spin–orbit coupling.", "Within 0.3 eV of their bottom, the conduction bands have minima at the zone-boundary point k = (0, 1, 0) (one valley). Here k is in the reciprocal axes of the conventional cell. Valleys with a barrier of under 15 meV between them count as one. Where two bands cross, the interpolation can make the crossing look like a valley.", "The sums count the calculated bands' states within 1.2 eV of the band edges, with BoltzTraP2's limit on the Fermi function's argument (fd._FD_XMAX) set to 60. For the second set, our script finds the mean squared velocity at each energy in bins of 0.005 meV, on up to eight randomly shifted k-meshes.", "BoltzTraP2 interpolated the bands from 234 k-points that symmetry leaves distinct, and misses further points near the edges by about 1 meV. The crystal's lattice planes lie up to 11.9 Å apart, so each k-point near a band edge was put on a line of 12 across the zone, at right angles to those planes. As a check, the sums were repeated with lines of half as many, and with a Fourier series that is smoother from one line to the next, each time with other random shifts. That changes the given tables of Seebeck coefficients and conductivities by 5% or less, with a coefficient's size taken as at least 86 μV/K and at most 500. Any that it changes by over 5%, or doesn't give, is null, as is an axis's coefficient wherever its conductivity is. So is any mass or power factor that rests on one, or itself changes by over 10%, or whose best doping isn't settled.", "The values without an axis are for grains of all orientations side by side. It can conduct under 5% as well along b as it does at best, so the coefficient there is of little use."]}, "run_times": {"this_property": ["r²SCAN+SOC single point with band energies, 3 runs (18 atoms, 24 k-points): from 26 s (bands at 30 k-points) to 2.9 min (bands at 28 k-points) on 16 vCPUs, summing to 4.1 min.", "r²SCAN+SOC single point with band energies (18 atoms, 24 k-points, bands at 138 k-points): 4.1 min on 16 vCPUs (Intel Xeon).", "BoltzTraP2, band interpolation and Boltzmann transport, 3 runs (18 atoms, 32 bands): from 23 s (234 irreducible k-points) to 34 s (154 irreducible k-points) on 4 vCPUs (AMD EPYC), summing to 86 s.", "BoltzTraP2, band interpolation and search for valleys (18 atoms, 32 bands, 102 irreducible k-points): 3 s on 4 vCPUs (Intel Xeon).", "Together these used 2.3 vCPU-hours."]}}